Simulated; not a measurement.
{"formula": "MnPdCuAu", "space_group": "I-4m2", "property": "electric field gradients and quadrupole couplings", "method": {"name": "r²SCAN", "program": "our DFT code", "known_error": "These runs use our DFT code's usual PAW data, as the ground state did."}, "notes": ["The gradients are for atoms at rest. Vzz is the tensor's principal value of largest size. A coupling is the size of eQVzz/h, for the isotope's tabulated quadrupole moment Q (Stone, IAEA, INDC(NDS)-0833, 2021).", "Spin–orbit coupling is left out, which can move the gradients at and beside Au. In our tests it moved some heavy elements' by next to nothing, and Bi's in Bi₂Se₃ by over half.", "The gradients are those of the magnetic state, whose order, uneven filling of the orbitals or slight distortion can give a site a gradient or an asymmetry that the structure's symmetry forbids. Where it makes a site's atoms differ, the largest is given. An NQR line leaves out the hyperfine field of that order, which would split it.", "The remaining notes are on the crystal's structure and ground state.", "r²SCAN can give a metal moments that are too large, or that the real one lacks, and can choose the wrong order."], "caution": "Some of these results are doubtful; see the notes after them.", "structure": {"cell": {"a": 3.972, "c": 7.408}, "sites": [["Mn", "2a", 0, 0, 0], ["Pd", "2c", 0, 0.5, 0.25], ["Cu", "2b", 0, 0, 0.5], ["Au", "2d", 0, 0.5, 0.75]], "relaxed_in": "r²SCAN", "starting_structure": "a calculated one from the Alexandria database"}, "values": {"sites": {"Mn": {"Vzz_1e21_V_per_m2": -1.44, "asymmetry": 0.0, "isotope": "55Mn", "quadrupole_coupling_size_MHz": 11.5, "highest_NQR_line_MHz": 3.45}, "Pd": {"Vzz_1e21_V_per_m2": 3.78, "asymmetry": 0.0, "isotope": "105Pd", "quadrupole_coupling_size_MHz": 60.3, "highest_NQR_line_MHz": 18.1}, "Cu": {"Vzz_1e21_V_per_m2": -1.81, "asymmetry": 0.0, "isotope": "63Cu", "quadrupole_coupling_size_MHz": 9.63, "highest_NQR_line_MHz": 4.82}, "Au": {"Vzz_1e21_V_per_m2": 10.3, "asymmetry": 0.0, "Vzz_axis": "along c", "isotope": "197Au", "quadrupole_coupling_size_MHz": 136, "highest_NQR_line_MHz": 68.2}}}, "ground_state": {"method": "r²SCAN", "program": "our DFT code", "energy_above_hull_meV_per_atom": 0, "magnetic_order": "antiferromagnetic"}, "notes_on_the_results": {"notes": ["By Löwdin's projections in our DFT code, Au's d orbitals hold 9.69 electrons, and dxy + dx²−y² − (dxz + dyz)/2 − dz² is 0.00, with z along the axis of Vzz. These counts move charge from anions to cations, so they compare only between sites with like neighbours, and to about 0.03 electron. A positive imbalance makes Vzz more positive, but uneven p orbitals, which aren't counted, often outweigh it.", "The gradient at Pd is what is left of large parts that cancel. In our repeats of gradients over 0.3 × 10²¹ V/m² that passed our other checks, our DFT code's and VASP's sizes differed by over a quarter at 3 of 36 sites of Pd.", "The gradient at Au is less sure than the known error says. Those of linear gold(I) were 11 to 38% too small, and those of square-planar gold(III) up to 1.9 mm/s off, most of all where the measured one is near zero.", "At Mn, Pd and Cu, a coarser mesh of k-points may change the gradient by up to a quarter, or by 0.04 × 10²¹ V/m² where it is small.", "The remaining notes are on the crystal's structure and ground state.", "The crystal's relaxation began in space group F-43m with 4 atoms in the primitive cell, and didn't keep that symmetry.", "Against the structure on which the magnetic orders were first compared, the lowest one's relaxation strains the crystal by up to 18.1%."]}, "run_times": {"this_property": ["Our DFT code, r²SCAN single point with electric field gradients (8 atoms, 3,388 k-points, spin-polarised): 68 s on 16 vCPUs (Intel Xeon).", "Our DFT code, r²SCAN single point with electric field gradients on a coarser k-mesh as a check (8 atoms, 1,536 k-points, spin-polarised): 3.0 min on 4 vCPUs (Intel Xeon).", "Our DFT code, r²SCAN single point (8 atoms, 2,048 k-points, spin-polarised): 49 s on 16 vCPUs (AMD EPYC).", "Together these used 43 vCPU-minutes."]}}